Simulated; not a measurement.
{"formula": "C8H7Br2NO", "space_group": "P2_1/c", "property": "electric field gradients and quadrupole couplings", "method": {"name": "r²SCAN+rVV10", "program": "dft", "known_error": "In our tests on 74 crystals, 83 quadrupole couplings of various elements lay typically 10% from the measured ones, and within 25% four times in five, though small ones can be far off."}, "notes": ["The gradients are for atoms at rest. Vzz is the tensor's principal value of largest size. A coupling is the size of eQVzz/h, for the isotope's tabulated quadrupole moment Q (Stone, IAEA, INDC(NDS)-0833, 2021). A site's number counts its element's sites in the structure's order.", "Our tests had no ²H, and no ¹⁴N in a molecule. Where water or a CH₃, NH₃ or NH₄ group turns, a measured coupling is an average, and can be far smaller.", "The remaining notes are on the crystal's structure and ground state.", "In a crystal of molecules, the gap in r²SCAN+rVV10 was typically 35 to 45% narrower than by G₀W₀ in our tests."], "caution": "Some of these results are doubtful; see the notes after them.", "structure": {"cell": {"a": 8.896, "b": 10.035, "c": 9.561, "beta": 91.15}, "sites": [["C", "4e", 0.1222, 0.073, 0.3369], ["C", "4e", 0.1681, 0.5347, 0.9157], ["C", "4e", 0.1774, 0.2004, 0.3652], ["C", "4e", 0.2515, 0.7305, 0.573], ["C", "4e", 0.2733, 0.5192, 0.0262], ["C", "4e", 0.2789, 0.2169, 0.4742], ["C", "4e", 0.3208, 0.6365, 0.1072], ["C", "4e", 0.3332, 0.1101, 0.5577], ["H", "4e", 0.1228, 0.6325, 0.8923], ["H", "4e", 0.1419, 0.2148, 0.803], ["H", "4e", 0.1289, 0.7341, 0.5738], ["H", "4e", 0.2841, 0.6978, 0.4687], ["H", "4e", 0.2912, 0.6578, 0.6498], ["H", "4e", 0.4664, 0.0488, 0.7168], ["H", "4e", 0.4707, 0.2223, 0.689], ["O", "4e", 0.4169, 0.6295, 0.2023], ["N", "4e", 0.4362, 0.1298, 0.6599], ["Br", "4e", 0.0193, 0.5513, 0.3129], ["Br", "4e", 0.3539, 0.1097, 0.0109]], "relaxed_in": "r²SCAN+rVV10", "starting_structure": "a measured one from the Crystallography Open Database"}, "values": {"sites": {"C1": {"Vzz_1e21_V_per_m2": 3.23, "asymmetry": 0.75}, "C2": {"Vzz_1e21_V_per_m2": 2.72, "asymmetry": 0.06}, "C3": {"Vzz_1e21_V_per_m2": 2.69, "asymmetry": 0.2}, "C4": {"Vzz_1e21_V_per_m2": 0.67, "asymmetry": 0.81}, "C5": {"Vzz_1e21_V_per_m2": 0.82, "asymmetry": 0.86}, "C6": {"Vzz_1e21_V_per_m2": 3.24, "asymmetry": 0.61}, "C7": {"Vzz_1e21_V_per_m2": 4.73, "asymmetry": 0.22}, "C8": {"Vzz_1e21_V_per_m2": 2.51, "asymmetry": 0.66}, "H1": {"Vzz_1e21_V_per_m2": 2.87, "asymmetry": 0.08, "isotope": "2H", "quadrupole_coupling_size_MHz": 0.198, "highest_NQR_line_MHz": 0.152}, "H2": {"Vzz_1e21_V_per_m2": 2.83, "asymmetry": 0.07, "isotope": "2H", "quadrupole_coupling_size_MHz": 0.196, "highest_NQR_line_MHz": 0.15}, "H3": {"Vzz_1e21_V_per_m2": 2.79, "asymmetry": 0.02, "isotope": "2H", "quadrupole_coupling_size_MHz": 0.193, "highest_NQR_line_MHz": 0.146}, "H4": {"Vzz_1e21_V_per_m2": 2.73, "asymmetry": 0.02, "isotope": "2H", "quadrupole_coupling_size_MHz": 0.189, "highest_NQR_line_MHz": 0.143}, "H5": {"Vzz_1e21_V_per_m2": 2.83, "asymmetry": 0.02, "isotope": "2H", "quadrupole_coupling_size_MHz": 0.195, "highest_NQR_line_MHz": 0.148}, "H6": {"Vzz_1e21_V_per_m2": 3.37, "asymmetry": 0.16, "isotope": "2H", "quadrupole_coupling_size_MHz": 0.233, "highest_NQR_line_MHz": 0.184}, "H7": {"Vzz_1e21_V_per_m2": 3.34, "asymmetry": 0.17, "isotope": "2H", "quadrupole_coupling_size_MHz": 0.231, "highest_NQR_line_MHz": 0.183}, "O": {"Vzz_1e21_V_per_m2": -17.1, "asymmetry": 0.09, "isotope": "17O", "quadrupole_coupling_size_MHz": 10.6, "highest_NQR_line_MHz": 3.16}, "N": {"Vzz_1e21_V_per_m2": -6.87, "asymmetry": 0.46, "isotope": "14N", "quadrupole_coupling_size_MHz": 3.4, "highest_NQR_line_MHz": 2.94}, "Br1": {"Vzz_1e21_V_per_m2": 74.3, "asymmetry": 0.02, "Vzz_axis": "towards a neighbouring C", "isotope": "79Br", "quadrupole_coupling_size_MHz": 554, "highest_NQR_line_MHz": 277}, "Br2": {"Vzz_1e21_V_per_m2": 74.9, "asymmetry": 0.1, "Vzz_axis": "towards a neighbouring C", "isotope": "79Br", "quadrupole_coupling_size_MHz": 559, "highest_NQR_line_MHz": 280}}}, "ground_state": {"method": "r²SCAN+rVV10", "program": "dft", "energy_above_hull_meV_per_atom": 274, "magnetic_order": "none"}, "notes_on_the_results": {"notes": ["By Löwdin's projections, Br1's p orbital along the axis of Vzz holds 1.20 electrons, and the two across it 1.94 each on average; Br2's p orbital along the axis of Vzz holds 1.20 electrons, and the two across it 1.94 each on average. These counts move charge from anions to cations, so they compare only between sites with like neighbours, and to about 0.03 electron. In our tests such counts followed large changes of a gradient, but not always those of about 10%.", "Where the asymmetry is near 1, Vzz's sign and axis say little.", "The remaining notes are on the crystal's structure and ground state.", "Its volume ends 5% smaller than in the measured structure from which it began. The calculation leaves out thermal and zero-point expansion."]}, "run_times": {"this_property": ["r²SCAN+rVV10 single point with electric field gradients (76 atoms, 54 k-points): 25 s on 16 vCPUs (AMD EPYC).", "r²SCAN+rVV10 single point (76 atoms, 54 k-points): 43 s on 16 vCPUs (Intel Xeon).", "Together these used 18 vCPU-minutes."]}}